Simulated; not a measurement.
{"formula": "Y2ScZrN4", "space_group": "P2/m", "property": "Bader charges", "method": {"name": "r²SCAN, with Bader's analysis of the density", "program": "our DFT code", "known_error": "In our tests on over 100 crystals, our DFT code's and VASP's mean charges of an element differed by 0.01 e in the median, and by about 0.3 e at most, in perchlorates, where our DFT code's match a calculation with all the electrons."}, "notes": ["A Bader charge is not an oxidation state: in a salt it's usually smaller, and in an alloy it also counts how the atoms share the space.", "Our own script averages the atoms' charges, and gives any maximum of the density on a bond between two like atoms of a non-metal or metalloid to those atoms.", "Electrons between the atoms, as in an electride, count as an atom's unless the density has a maximum there."], "structure": {"cell": {"a": 5.748, "b": 3.323, "c": 5.788, "beta": 109.29}, "sites": [["Y", "1a", 0, 0, 0], ["Y", "1e", 0.5, 0.5, 0], ["Sc", "1f", 0, 0.5, 0.5], ["Zr", "1g", 0.5, 0, 0.5], ["N", "2m", 0.2472, 0, 0.7325], ["N", "2n", 0.2579, 0.5, 0.2682]], "relaxed_in": "r²SCAN", "starting_structure": "a calculated one from the Alexandria database"}, "values": {"mean_charges_e": {"Y": 1.87, "Sc": 1.85, "Zr": 2.19, "N": -1.94}, "mean_basin_volumes_Å3": {"Y": 12.7, "Sc": 9.2, "Zr": 11.4, "N": 14.6}}, "ground_state": {"method": "r²SCAN", "program": "our DFT code", "energy_above_hull_meV_per_atom": 22, "magnetic_order": "none"}, "run_times": {"this_property": ["Our DFT code, r²SCAN single point with Bader charges (8 atoms, 864 k-points): 9 s on 16 vCPUs (AMD EPYC)."]}}